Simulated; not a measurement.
{"formula": "AgGaSnS4", "space_group": "I-4", "property": "phonon spectrum", "method": {"name": "harmonic phonons by finite displacements in r²SCAN+rVV10", "program": "The DFT code for the forces and phonopy 4.13 for the interpolation, with our own scripts for the force constants and sums", "known_error": "In our tests of r²SCAN on insulators without moments, the highest optical frequency at Γ, without any longitudinal shift, was typically 1.3% from the measured one (91 crystals) and the entropy at 298 K 1.2% (62), with nine in ten within about 6 and 4%, but one soft polar mode was 30% too low."}, "notes": ["The force constants are from frozen waves at 4 distinct wavevectors, on a superlattice that is at least 11 Å across.", "The LO–TO splitting is from Born charges and ε∞ found by perturbation theory with r²SCAN.", "The optical frequencies at Γ are without the shift of the longitudinal modes.", "The sums over the modes are given whether or not the crystal survives to each temperature, and leave out anharmonicity and thermal expansion.", "An instability between the calculated wavevectors could be missed, as could a weak one to a uniform strain.", "The Debye temperature is that of a Debye spectrum with the same mean frequency, and can lie far from the usual one, which rests on the sound waves.", "The dispersion's lines are in the reciprocal axes of the conventional cell, and run from Γ up to the wave that doubles the primitive cell. A point with * is interpolated, which is least sure for the lowest branches, and can make a real mode imaginary. At ζ = 0 the longitudinal modes have their shift for that direction.", "Wavevectors q are in the reciprocal axes of the conventional cell.", "The values leave out spin–orbit coupling.", "The remaining notes are on the crystal's structure and ground state.", "r²SCAN+rVV10 puts Cu's and Ag's filled d levels too high, so such a compound's gap is typically 0.6 to 1.1 eV too narrow, and can close."], "structure": {"cell": {"a": 5.702, "c": 10.171}, "sites": [["Ag", "2a", 0, 0, 0], ["Ga", "2c", 0, 0.5, 0.25], ["Sn", "2b", 0, 0, 0.5], ["S", "8g", 0.2381, 0.2434, 0.3591]], "relaxed_in": "r²SCAN+rVV10", "starting_structure": "a calculated one, made by putting other elements into a structure from the Materials Project or the Crystallography Open Database and relaxing it with the learned potential PET-OMat"}, "values": {"has_imaginary_modes": false, "highest_frequency_cm-1": 380, "optical_frequencies_at_gamma_cm-1": [55, 55, 67, 114, 114, 152, 196, 199, 199, 200, 290, 310, 324, 324, 353, 358, 358, 358], "highest_longitudinal_frequency_at_gamma_cm-1": 380, "frequencies_at_zone_boundary_cm-1": {"q = (1/2, 0, 1/2)": [36, 50, 52, 62, 71, 90, 101, 110, 144, 181, 194, 203, 214, 289, 311, 325, 344, 351, 358, 364, 370], "q = (0, 0, 1)": [41, 41, 57, 75, 75, 96, 104, 104, 128, 194, 196, 196, 206, 297, 319, 341, 341, 350, 350, 352, 378], "q = (1/2, 1/2, 0)": [41, 46, 49, 63, 67, 84, 100, 104, 153, 189, 192, 199, 218, 296, 313, 320, 338, 341, 358, 366, 367]}, "dispersion_cm-1": {"(ζ, 0, 0)": {"ζ = 0": [0, 0, 0, 55, 57, 67, 114, 116, 152, 196, 199, 200, 204, 290, 310, 324, 345, 353, 357, 358, 376], "ζ = 1/4*": [29, 31, 45, 56, 61, 68, 108, 114, 151, 186, 196, 203, 211, 289, 310, 324, 346, 351, 359, 361, 372], "ζ = 1/2*": [44, 51, 55, 59, 72, 80, 99, 111, 146, 181, 194, 203, 214, 291, 309, 325, 344, 352, 358, 364, 369], "ζ = 3/4*": [45, 47, 55, 70, 76, 89, 101, 108, 136, 187, 195, 199, 211, 296, 312, 335, 343, 348, 353, 360, 374], "ζ = 1": [41, 41, 57, 75, 75, 96, 104, 104, 128, 194, 196, 196, 206, 297, 319, 341, 341, 350, 350, 352, 378]}, "(ζ, ζ, 0)": {"ζ = 0": [0, 0, 0, 55, 57, 67, 114, 116, 152, 196, 199, 200, 204, 290, 310, 324, 345, 353, 357, 358, 376], "ζ = 1/8*": [20, 25, 33, 57, 58, 67, 112, 113, 152, 190, 196, 202, 209, 289, 311, 322, 345, 353, 356, 360, 375], "ζ = 1/4*": [34, 42, 54, 57, 67, 68, 103, 110, 152, 185, 193, 203, 215, 289, 314, 319, 345, 349, 355, 363, 373], "ζ = 3/8*": [41, 47, 52, 61, 67, 82, 99, 106, 153, 187, 191, 202, 217, 293, 314, 319, 341, 344, 357, 365, 370], "ζ = 1/2": [41, 46, 49, 63, 67, 84, 100, 104, 153, 189, 192, 199, 218, 296, 313, 320, 338, 341, 358, 366, 367]}, "(0, 0, ζ)": {"ζ = 0": [0, 0, 0, 55, 55, 68, 114, 114, 158, 199, 199, 200, 211, 290, 324, 324, 325, 353, 357, 357, 380], "ζ = 1/4*": [17, 17, 31, 57, 57, 68, 113, 113, 154, 198, 198, 200, 210, 290, 324, 326, 326, 353, 357, 357, 380], "ζ = 1/2*": [31, 31, 54, 61, 61, 71, 111, 111, 145, 197, 197, 198, 208, 293, 322, 331, 331, 353, 355, 355, 379], "ζ = 3/4*": [39, 39, 57, 70, 70, 87, 107, 107, 134, 195, 197, 197, 206, 295, 320, 338, 338, 352, 352, 353, 378], "ζ = 1": [41, 41, 57, 75, 75, 96, 104, 104, 128, 194, 196, 196, 206, 297, 319, 341, 341, 350, 350, 352, 378]}}, "density_of_states": {"bin_width_cm-1": 20, "percent_of_modes": [0, 3, 12, 10, 6, 7, 0, 4, 0, 12, 7, 0, 0, 0, 5, 5, 5, 14, 9]}, "mean_frequency_cm-1": 200, "mean_frequency_by_element_cm-1": {"Ag": 73, "Ga": 177, "Sn": 145, "S": 252}, "debye_temperature_of_the_mean_frequency_K": 385, "widest_gap_cm-1": 69, "branch_groups": [{"branches": 8, "range_cm-1": [0, 116], "kinetic_energy_percent": {"Ag": 32, "Sn": 26, "S": 25, "Ga": 16}}, {"branches": 1, "range_cm-1": [128, 158], "kinetic_energy_percent": {"Ga": 58, "S": 26, "Sn": 15}}, {"branches": 4, "range_cm-1": [181, 220], "kinetic_energy_percent": {"S": 80}}, {"branches": 1, "range_cm-1": [289, 297], "kinetic_energy_percent": {"S": 94}}, {"branches": 7, "range_cm-1": [308, 380], "kinetic_energy_percent": {"S": 79, "Ga": 12}}], "zero_point_energy_meV_per_atom": 37.3, "vibrational_free_energy_meV_per_atom": {"50 K": 36, "100 K": 32, "200 K": 12, "298 K": -18, "600 K": -150, "1000 K": -384}, "vibrational_entropy_J_per_K_mol_atoms": {"50 K": 5.3, "100 K": 12.6, "200 K": 24.6, "298 K": 33.2, "600 K": 49.7, "1000 K": 62.2}, "isochoric_heat_capacity_J_per_K_mol_atoms": {"50 K": 7.7, "100 K": 13.8, "200 K": 20.3, "298 K": 22.6, "600 K": 24.3, "1000 K": 24.7}, "isochoric_specific_heat_at_298_K_J_per_g_K": 0.372, "mean_on_site_force_constant_N_per_m": {"Ag": 51, "Ga": 181, "Sn": 229, "S": 141}, "rms_displacement_along_one_axis_at_298_K_Å": {"Ag": 0.161, "Ga": 0.118, "Sn": 0.109, "S": 0.122}, "rms_displacement_along_one_axis_at_0_K_Å": {"Ag": 0.053, "Ga": 0.047, "Sn": 0.04, "S": 0.055}, "rms_displacement_by_axis_at_298_K_Å": {"Ag": {"c": 0.16, "perpendicular to c": 0.161}, "Ga": {"c": 0.11, "perpendicular to c": 0.122}, "Sn": {"c": 0.112, "perpendicular to c": 0.107}, "S": {"c": 0.127, "perpendicular to c": 0.12}}}, "ground_state": {"method": "r²SCAN+rVV10", "program": "dft", "energy_above_hull_meV_per_atom": 37, "magnetic_order": "none"}, "notes_on_the_results": {"notes": ["The zone's boundary is listed only where a wave doubles the cell. The softest mode there has 39% of its kinetic energy on Ag, 23% on S, 22% on Sn and 15% on Ga. Ag moves furthest."]}, "run_times": {"this_property": ["r²SCAN+rVV10 single point, 13 runs (7 atoms, 128 k-points): 10 to 18 s each on 4 vCPUs (AMD EPYC), summing to 3.3 min.", "r²SCAN+rVV10 single point, 38 runs (14 atoms, 64 k-points): 7 to 16 s each on 16 vCPUs (AMD EPYC), summing to 6.8 min.", "r²SCAN DFPT permittivity and Born charges with their ground state (7 atoms, 5×5×5 k-mesh, further k-points of its own for the field's response): 26 s on 4 vCPUs (AMD EPYC 9R45).", "phonopy, phonon spectrum and thermal properties from given force constants (7 atoms): 3 s on 4 vCPUs (AMD EPYC).", "phonopy, phonon density of states from given force constants (7 atoms): 2 s on 4 vCPUs (AMD EPYC).", "phonopy, phonon dispersion from given force constants (7 atoms): 1 s on 4 vCPUs (AMD EPYC).", "Together these used 2.1 vCPU-hours."]}}